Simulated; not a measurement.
{"formula": "Sr2NbN3", "space_group": "Cmc2_1", "property": "dielectric response", "method": {"name": "r²SCAN perturbation theory, at 0 K", "program": "dft", "known_error": "In our tests against measurements, in r²SCAN, electronic permittivities over 5, in transition metals' compounds, were typically 16% too high (12 crystals), and static ones under 20 in those compounds were 13% off (10, mostly measured at room temperature)."}, "notes": ["The indices and the reflectance, at normal incidence, hold well below the gap and above the vibrations, and the polarisability is by Clausius and Mossotti's relation. A single permittivity is a mean over directions, and the single index and the reflectance follow from the mean electronic permittivity. The principal indices are listed lowest first, and the birefringence is their spread.", "Tensors have x along a and y in the plane of a and b, and a Born tensor is that of the atom at its site's listed position, with a row for each direction of the field. An element's sites are numbered in the structure's order.", "The listed frequencies are harmonic, at Γ and transverse, with each degenerate set given once. Stability away from Γ wasn't calculated.", "The static permittivity is for a cell that keeps its shape, so it leaves out any part from a piezoelectric strain.", "The remaining notes are on the crystal's structure and ground state.", "The gap in r²SCAN is typically 20 to 30% too narrow, by our tests."], "caution": "Some of these results are doubtful; see the notes after them.", "values": {"static_permittivity": 11.4, "electronic_permittivity": 5.15, "ionic_permittivity": 6.28, "refractive_index": 2.27, "principal_refractive_indices": [2.254, 2.268, 2.289], "birefringence": 0.036, "reflectance_below_the_gap": 0.151, "electronic_polarisability_Å3_per_formula_unit": 15.6, "static_permittivity_tensor": [[10.5, 0, 0], [0, 10.0, 0], [0, 0, 13.8]], "electronic_permittivity_tensor": [[5.14, 0, 0], [0, 5.08, 0], [0, 0, 5.24]], "born_charges_e": [{"site": "Sr", "mean": 2.36, "tensor": [[2.43, 0.21, -0.02], [-0.28, 2.36, -0.03], [0.11, -0.11, 2.3]]}, {"site": "Nb", "mean": 3.71, "tensor": [[3.65, 0, 0], [0, 3.55, 0.57], [0, -0.65, 3.91]]}, {"site": "N1", "mean": -2.89, "tensor": [[-1.09, 0, 0], [0, -3.17, -1.36], [0, -1.5, -4.42]]}, {"site": "N2", "mean": -2.77, "tensor": [[-3.71, 1.0, 0.31], [1.3, -2.55, -0.22], [0.33, -0.12, -2.05]]}], "infrared_active_frequencies_cm-1": [114, 126, 137, 150, 158, 160, 180, 192, 211, 222, 222, 267, 311, 336, 363, 386, 408, 418, 484, 552, 629, 636, 641, 781, 845], "permittivity_that_each_adds": [0.09, 0.04, 0.08, 1.4, 0.06, 0.19, 0.15, 0.48, 0.52, 0.01, 0.15, 0.07, 0.46, 0.19, 0.01, 0.12, 0.01, 0.04, 0.13, 0.14, 0.61, 0.59, 0.73, 0.01, 0.0], "other_optical_frequencies_cm-1": [105, 131, 138, 195, 247, 347, 393, 641], "highest_polar_longitudinal_frequency_cm-1": 846}, "structure": {"cell": {"a": 11.788, "b": 6.886, "c": 5.557}, "sites": [["Sr", "8b", 0.1611, 0.1704, 0], ["Nb", "4a", 0, 0.3446, 0.5278], ["N", "4a", 0, 0.3911, 0.8766], ["N", "8b", 0.1365, 0.1977, 0.4704]], "relaxed_in": "r²SCAN", "starting_structure": "a guess, made by putting other elements into a known structure and scaling its cell"}, "ground_state": {"method": "r²SCAN", "program": "dft", "energy_above_hull_meV_per_atom": 0, "magnetic_order": "none"}, "notes_on_the_results": {"notes": ["The k-mesh may be coarse for the vibrations. It wasn't refined further, since a small error in their forces would change the static permittivity by under 4%.", "Of the 6.28 that the ions add to the mean permittivity, 1.40 comes from the vibration at 150 cm⁻¹ (kinetic energy 51% Sr, 34% Nb and 15% N), 0.73 from that at 641 cm⁻¹ (82% N and 18% Nb) and 0.61 from that at 629 cm⁻¹ (87% N and 13% Nb). The polar vibrations' mean frequency, weighted by what each adds and taken over inverse squares, is 222 cm⁻¹. That leaves out those under 126 cm⁻¹, which together add only 0.09.", "The lowest optical vibration's kinetic energy is 85% Sr and 12% N, and the highest one's 100% N.", "The remaining notes are on the crystal's structure and ground state.", "The crystal's relaxation moved far from the starting structure."]}, "run_times": {"this_property": ["r²SCAN DFPT Γ-point phonons, permittivity and Born charges with their ground state (12 atoms, 72 k-points, further k-points of its own for the field's response): 32 s on 16 vCPUs (Intel Xeon)."]}}